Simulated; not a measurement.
{"formula": "Rh3Si", "space_group": "Pnma", "property": "optical response and colour of a metal", "method": {"name": "r²SCAN", "program": "dft", "known_error": "In our tests on 21 metals, its reflectance near 633 nm missed the measured one by 4 percentage points in the median, but by 19 to 28 in copper, TiN and AuAl₂, and in an earlier test by 38 in VN."}, "notes": ["The spectrum is that of independent particles, without local fields or spin–orbit coupling. The free electrons' damping isn't calculated, but taken as 0.1 eV. The transitions between bands are smeared by 0.1 eV, and their lifetimes, which would smooth peaks and dips, are left out.", "A reflectance is a flat surface's at normal incidence, and the colour is that of its mirror reflection in daylight. They and ε are means over polarisations. The film is free-standing and has that mean ε, and the sunlight is AM1.5G. The sphere is far smaller than the wavelength, and a value for a range is a mean over photon energy.", "The lowest plasmon is taken as the first energy at which ε₁ rises through zero with an ε₂ under 2, or under 5 if that zero is sharp. The strongest peak of energy loss can lie far higher. Over 8 eV ε₁ often grazes zero, so the plasmon can be many eV wide, and another zero could have counted. Its energy hasn't been tested against measurement."], "values": {"unscreened_plasma_energy_of_free_electrons_eV": 3.31, "least_unscreened_plasma_energy_over_polarisations_eV": 2.85, "polarisation_of_plasmon_and_onset": "along b", "lowest_plasmon_eV": 21.32, "interband_onset_eV": null, "reflectance_percent": {"450 nm": 60, "550 nm": 60, "633 nm": 62, "650 nm": 62}, "permittivity_at_633_nm": {"ε1": -4.8, "ε2": 30}, "interband_ε2": {"0.5 eV": 98, "0.75 eV": 80, "1 eV": 70, "1.25 eV": 51, "1.5 eV": 35, "2 eV": 28, "3 eV": 18, "5 eV": 7.5}, "plasmonic_quality_−ε1/ε2_at_633_nm": 0.16, "colour_CIELAB": {"L*": 82, "a*": 2, "b*": 1, "C*": 2}, "sunlight_absorbed_by_an_opaque_piece_percent": 35, "daylight_through_a_10_nm_film_percent": 17, "width_of_hyperbolic_range_eV": 0.0, "absorption_of_a_small_sphere_in_water_um2_per_um3": {"400 to 700 nm": 11, "700 to 1350 nm": 3.5}, "mean_interband_ε2_from_800_to_2500_nm": 65}, "structure": {"cell": {"a": 5.226, "b": 7.912, "c": 5.162}, "sites": [["Rh", "4c", -0.0008, 0.25, 0.0283], ["Rh", "8d", 0.1845, 0.0137, 0.6859], ["Si", "4c", 0.4595, 0.25, 0.9887]], "relaxed_in": "r²SCAN", "starting_structure": "a calculated one from the Alexandria database"}, "ground_state": {"method": "r²SCAN", "program": "dft", "energy_above_hull_meV_per_atom": 33, "magnetic_order": "none"}, "notes_on_the_results": {"notes": ["The free electrons' plasma energy is 3.31 eV (2.8 along a, 4.1 along b and 2.9 along c). The plasmon is given for light polarised along b, where the crystal conducts best. That polarisation's ε₁ first rises through zero at 0.69 eV, but with an ε₂ of 62 that is too damped to count as a plasmon. The lowest zero that is sharp, or has little loss, is the plasmon at 21.32 eV.", "For light polarised along b, the ε₂ of the transitions between bands is already over 1 at 0.3 eV, the lowest energy that is looked at, so no onset is given. A clear window, in which it stays under 1 just above the plasmon, is looked for only where the plasmon lies under 5 eV.", "At 633 nm, by axis, ε is −7.8 + 32i along a, 2.7 + 24i along b and −9.4 + 32i along c. Depending on the polarisation, it reflects 66% along a, 55% along b and 66% along c, a contrast of 12 points by the unrounded values.", "The absorption of a small sphere of it in water has no strong, clear peak between 0.5 and 5 eV, but rises to 69 μm² per μm³ by 5 eV. The sphere's plasmon needs ε₁ near −3.5 and a small ε₂.", "From 1.79 eV to 2.56 eV, ε₁ is negative for one polarisation and positive for another, and that is the widest of several such stretches. But to count as hyperbolic it has to be larger in size than ε₂ in both, and no such range is 0.05 eV wide. Within that stretch it comes nearest at 1.96 eV, where ε is −7.8 + 32i along a, 2.7 + 24i along b and −9.4 + 32i along c."]}, "run_times": {"this_property": ["r²SCAN single point with independent-particle optics (16 atoms, 294 k-points, 147-point k-mesh for the optics, 240 bands, k·p interpolation between the k-points): 5.4 min on 4 vCPUs (Intel Xeon)."]}}